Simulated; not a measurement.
{"property": "XPS core-level shifts at a defect", "host": "wurtzite AlN", "formula": "AlN", "space_group": "P6_3mc", "defect": "Li on a site of Al next to Ti on a site of Al", "symbol": "Li_Al–Ti_Al(-1)", "charge": -1, "series": ["Core-level shifts of Ti in wurtzite AlN", "Core-level shifts of Li in wurtzite AlN", "Core-level shifts of the host's atoms around a guest on a site of Al next to Ti on a site of Al in wurtzite AlN"], "method": "Every value is calculated by DFT, and not measured, in the plane-wave PAW program VASP 6.6.1. The cell has 160 sites, on a lattice from r²SCAN in our DFT code, with one mean-value k-point, a cutoff of 410 eV and the PAW files Al_GW, Li_GW, N and Ti_sv. The start is the lowest state of this charge in an earlier search of many sites, shapes and spins, in r²SCAN and HSE06. Its relaxation is in the meta-GGA r²SCAN, as a closed shell. That state's bonds, charges and core levels are used to choose at most three atoms, within 5.5 Å of the defect. On that structure, r²SCAN, the screened hybrid HSE06 and the GGA PBEsol give each one's binding energy as the difference of two total energies (ΔSCF), without and with a whole core hole. Its electron leaves the cell, the valence electrons relax, and the atoms and the other core electrons are held. The hole has no spin, and there is no spin–orbit coupling. Such an energy holds a constant of the PAW file, so only its shift is given, from a reference in the same supercell. Our own code aligns each cell with the perfect one by its far atoms' core levels, and takes out the potential of a charged defect's images, as Kumagai and Oba's point charges (Phys. Rev. B 89, 195205) in the crystal's calculated static permittivity. Bader charges are from critic2, with the smooth valence density summed in the whole density's basins, so they can differ from all-electron ones. The warm-ups start from neutral atoms' density, which in a charged cell draws a harmless warning from VASP's mixer (BRMIX).", "definitions": "A positive shift is to a higher binding energy. It's that between two peaks of one sample, with one Fermi level, in the limit of few defects. A defect that moves the Fermi level also moves all the peaks together, which isn't counted. A charged defect's own potential is counted, with no screening by free carriers or by a nearby defect of the other sign. The initial-state part is from the Kohn–Sham core level in the ground state, and the screening part is the rest, which is negative where the electrons screen the hole better than at the reference. The final state is the one that an SCF with a closed shell reached, and there are no satellites, widths or intensities. Few atoms lie beside a dilute defect, so a shift doesn't show that its peak could be seen. A small v is a vacancy.", "lab_check": "This method missed its lab check, whose mark was a mean miss of 25%. On 36 shifts of a host's atom with one or two known bonds changed, r²SCAN's mean miss was 0.63 eV, or 56% of the measured shifts' mean size (59% in HSE06 and 52% in PBEsol). Of the 34 that were measured at 0.3 eV or more, it gave 33 the right sign and 1 almost no shift, but it gave the smaller shift of Si–H in silicon the wrong sign. All are lines of O, C, Si, Ge or As, so no metal's line was checked, and none was measured at a lone defect in a bulk crystal. They are of the same bond at a surface, at an interface or in a film, where its strain, screening and charge differ. Our shift was too large in 13 of the 14 where our defect was charged (mostly O–H), and too small in 15 of the 22 where it was neutral. On 6 shifts between two forms of a guest, mostly in heavily doped or implanted samples, r²SCAN's mean miss was 2.55 eV (89%), with every sign right. Most of that miss is from two shifts in SiO₂ between forms of opposite charge, which it made about 2.5 times too large.", "known_error": "In our tests in r²SCAN, a cell about twice as large moved 35 shifts at 16 charged defects by a mean 0.02 eV (1.5% of their mean size) and at most 0.08, and 12 shifts at 6 neutral ones by a mean 0.04 eV (6%) and at most 0.15, at a deep defect in silicon. A cutoff of 600 eV with harder PAW files for the light elements moved 20 shifts by a mean 0.01 eV (0.7%). Like atoms' core levels in the perfect cells differ by up to 0.04 eV, and mostly by under 0.01, so a shift of under 0.1 eV means little. Searching 61 defects again, with three times the random moves, found a lower state at 7 of their 183 stable charges (4%).", "lines": [{"line": "Ti 2p", "atom": "Ti1", "which": "the defect's own Ti", "neighbours_in_r²SCAN": "4 N at 1.83 to 1.99 Å", "Bader_charge_in_r²SCAN_e": 1.99, "against": "the line of Ti_Al(+1) in the same crystal", "shift_eV": {"r²SCAN": -1.23, "HSE06": -1.25, "PBEsol": -1.2}, "agreement_between_methods": "The three methods agree on the sign. They span 0.05 eV, or 4% of their mean size.", "parts_in_r²SCAN_eV": {"initial_state": -1.24, "screening": 0.01}, "alignment_and_images_included_in_r²SCAN_eV": -0.9, "reference_sites_in_r²SCAN": [{"neighbours": "4 N at 1.92 to 1.93 Å", "Bader_charge_e": 2.0}]}, {"line": "Li 1s", "atom": "Li2", "which": "the defect's own Li", "neighbours_in_r²SCAN": "4 N at 1.99 to 2.12 Å", "Bader_charge_in_r²SCAN_e": 0.83, "against": "the line of Li_Al(-2) in the same crystal", "shift_eV": {"r²SCAN": 0.64, "HSE06": 0.64, "PBEsol": 0.62}, "agreement_between_methods": "The three methods agree on the sign. They span 0.02 eV, or 3% of their mean size.", "parts_in_r²SCAN_eV": {"initial_state": 0.66, "screening": -0.02}, "alignment_and_images_included_in_r²SCAN_eV": 0.45, "reference_sites_in_r²SCAN": [{"neighbours": "4 N at 2.02 to 2.06 Å", "Bader_charge_e": 0.83}]}, {"line": "N 1s", "atom": "N3", "which": "the N whose bonds the defect changes most, or one of several such, which is on or near a site of its own, 1.8 Å from the nearest part of the defect", "neighbours_in_r²SCAN": "1 Ti at 1.83 Å, 2 Al at 1.86 Å and 1 Li at 2.12 Å", "Bader_charge_in_r²SCAN_e": -1.97, "against": "the line of N in the perfect crystal", "shift_eV": {"r²SCAN": -0.9, "HSE06": -0.88, "PBEsol": -0.85}, "agreement_between_methods": "The three methods agree on the sign. They span 0.05 eV, or 6% of their mean size.", "parts_in_r²SCAN_eV": {"initial_state": -0.48, "screening": -0.42}, "alignment_and_images_included_in_r²SCAN_eV": -0.45, "reference_sites_in_r²SCAN": [{"neighbours": "4 Al at 1.89 to 1.90 Å", "Bader_charge_e": -2.4}]}], "structure_in_r²SCAN": {"shape": "One Ti lies on a 4-fold site of Al, with 4 N at 1.83 to 1.99 Å. One Li lies on a 4-fold site of Al, with 4 N at 1.99 to 2.12 Å. Those two atoms are 3.03 Å apart.", "largest_force_eV_per_Å": 0.02, "nearest_and_most_shifted_atoms": {"columns": "atom, x, y and z (Å from the defect's middle), Bader charge (e), and initial-state shift (eV; Al 2p, Li 1s, N 1s and Ti 2p) from its own site in the perfect crystal, or for one of the defect's own atoms from its reference", "rows": ["Ti1 0.000 -0.898 1.223 +1.99 -1.24", "Li2 0.001 0.898 -1.223 +0.83 +0.66", "N3 0.000 0.905 0.896 -1.97 -0.48", "N4 -1.620 -1.838 0.714 -2.16 +0.00", "N5 1.620 -1.837 0.715 -2.16 +0.00", "N6 0.000 -0.935 3.210 -2.18 +0.12", "N7 1.664 1.841 -1.785 -2.35 -1.66", "N8 -1.663 1.842 -1.785 -2.35 -1.66", "N9 0.000 -1.048 -1.746 -2.35 -1.34", "Al10 0.000 -0.905 -3.595 +2.40 -0.62", "Al11 1.552 1.777 -3.611 +2.40 -0.78", "Al12 -1.551 1.777 -3.611 +2.40 -0.78", "N13 0.001 0.878 -4.241 -2.40 -0.57", "Al14 1.559 -1.816 -1.217 +2.40 -0.64", "Al15 -1.559 -1.817 -1.218 +2.40 -0.63", "Al16 1.558 3.551 -1.184 +2.40 -0.82", "Al17 -1.557 3.552 -1.184 +2.40 -0.82", "Al18 3.090 0.896 -1.185 +2.40 -0.81", "Al19 -3.090 0.897 -1.186 +2.40 -0.81"]}, "references": {"Li_Al(-2)": "One Li lies on a 4-fold site of Al, with 4 N at 2.02 to 2.06 Å.", "Ti_Al(+1)": "One Ti lies on a 4-fold site of Al, with 4 N at 1.92 to 1.93 Å."}, "primitive_cell_Å": ["3.1071 0.0000 0.0000", "-1.5536 2.6908 0.0000", "0.0000 0.0000 4.9789"], "supercell_matrix": [[-4, 0, 0], [1, -2, 2], [2, 5, 0]], "nearest_image_Å": 12.4}, "run_times": ["r²SCAN relaxation in VASP, with core levels and a triplet's single point, 3 runs (160 atoms): 424 to 578 s each on 16 vCPUs (AMD EPYC, Intel Xeon).", "r²SCAN relaxation of the perfect cell in VASP, with core levels (160 atoms): 205 s on 16 vCPUs (AMD EPYC).", "r²SCAN single point in VASP, and its Bader charges in critic2, 4 runs (160 atoms): 173 to 417 s each on 16 vCPUs (AMD EPYC).", "r²SCAN single points without a core hole and with each, in VASP, from a semilocal warm-up, 4 runs (160 atoms): 313 to 1,447 s each on 16 vCPUs (AMD EPYC).", "HSE06 single point without a core hole, in VASP, from a semilocal warm-up, 4 runs (160 atoms): 346 to 627 s each on 16 vCPUs (AMD EPYC, Intel Xeon).", "HSE06 single point with a core hole, in VASP, from a semilocal warm-up, 6 runs (160 atoms): 400 to 1,475 s each on 16 vCPUs (AMD EPYC, Intel Xeon).", "PBEsol single points without a core hole and with each, in VASP, from a semilocal warm-up, 4 runs (160 atoms): 100 to 689 s each on 16 vCPUs (AMD EPYC, Intel Xeon).", "PBEsol single point without a core hole, in VASP, from a semilocal warm-up (160 atoms): 59 s on 16 vCPUs (Intel Xeon)."]}